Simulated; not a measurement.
{"formula": "K2BaRhO4", "space_group": "I-4m2", "property": "band gap", "method": {"name": "HSE06, without phonons or spin–orbit coupling", "program": "dft", "known_error": "In our one test on a magnet of a 4d or 5d metal HSE06's gap was about 2 eV wider than the measured one, and in 44 magnetic insulators of 3d metals it missed by 0.7 eV on average."}, "notes": ["Whether the gap is direct is judged in the zone of the magnetic cell, which is twice as large as the crystal's primitive cell and folds its bands.", "The remaining notes are on the crystal's structure and ground state.", "r²SCAN can choose the wrong magnetic order, or give one to a crystal that really has none."], "caution": "The crystal's structure or ground state is in some doubt; see the notes after the results.", "structure": {"cell": {"a": 6.308, "c": 6.986}, "sites": [["K", "2a", 0, 0, 0], ["K", "2c", 0, 0.5, 0.25], ["Ba", "2b", 0, 0, 0.5], ["Rh", "2d", 0, 0.5, 0.75], ["O", "8h", 0.2871, 0.7871, 0.25]], "relaxed_in": "r²SCAN", "starting_structure": "a calculated one from the Alexandria database"}, "values": {"band_gap_eV": 2.46, "gap_type": "indirect", "least_direct_gap_eV": 2.59}, "ground_state": {"method": "r²SCAN", "program": "dft", "energy_above_hull_meV_per_atom": 7, "band_gap_eV": 1.17, "magnetic_order": "antiferromagnetic"}, "notes_on_the_results": {"notes": ["The remaining notes are on the crystal's structure and ground state.", "The ground state leaves out spin–orbit coupling, which is strong on Rh, and can change or remove the moments, and with them the order and any gap."]}, "run_times": {"this_property": ["HSE06 single point with band energies (16 atoms, 32 k-points, bands at 1 k-point, spin-polarised): 47 s on 16 vCPUs (Intel Xeon)."]}}